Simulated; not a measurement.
{"series": "Added H atoms in amorphous In–Ga oxide (In:Ga = 2:1)", "what_changes": "the site", "about": "These values are gathered from the members' own records, and the series may have further members that aren't given here. A pair of members is compared in the methods that have both. The methods disagree on it if two put it in opposite orders, each by more than any stated margin, and it's otherwise too close to tell if one is within that margin. Signs are counted likewise. A percentage is null where the mean size is within the margin. Agreement between methods doesn't show that they're right.", "quantities": [{"quantity": "the level (+1/−1) from the conduction edge, in eV", "methods_and_checks": ["Plane-wave PAW DFT, in periodic amorphous cells of about 72 metal atoms that a learned potential quenched and r²SCAN relaxed. r²SCAN found the structures, and the hybrids are single points there. DD-PBE0 has 1/ε∞ of exact exchange, and HISS is a double range-separated hybrid. \"HSE06, relaxed\" is no single point, but has each structure converged again in HSE06. At each charge DFT relaxed starting structures about the site, and for a full shell that stayed there a learned potential proposed more. The lowest form at the site was taken, which needn't be the lowest in the cell. Where hops were searched, it then settled, step by step, into any lower minimum that it reaches with its electrons kept, either over less than 0.2 eV or, if that minimum is no hop away, by a way no higher than its lowest hop. Values are for the settled form unless they say otherwise. H was searched throughout one sphere, of radius 3.5 Å about an O, so its forms lie at different places. At +1 it's a hydroxyl. At −1 it was searched as H⁻ on metal, and separately as a hydroxyl beside two electrons that metals trap within 4.2 Å of the H, and a level takes the lower of those in each method unless it says otherwise. That second search mostly began by drawing two metals together as the O between them made way. It had no learned potential, hops or settling, so how fast its form arises is unknown, and charge 0 wasn't started from it. A formation energy has the Fermi level at the conduction edge, counts O from ½O₂ and H from ½H₂ at rest, and has Kumagai and Oba's correction for a charge's images. A level (q/q′) is the Fermi level at which those charges tie. Levels are counted from the same method's conduction edge in the perfect cell, with its atoms at rest, so a negative one is in the gap and a positive one in the band. A site that has no such form, as one that traps nothing, has no value. From each method's conduction edge, 29 levels lay on average 0.57 eV higher in r²SCAN than in the RPA with G₀W₀'s edge, and 0.40 higher in HSE06 (19 and 14% of G₀W₀'s gap). DD-PBE0's and HISS's differed from the RPA's by 2 and 5% of it (root mean squares), though their gaps are 17% wider. In a larger sample r²SCAN's offset from the RPA was about 60% greater in Ga₂O₃ than in In-rich films, and HSE06's 35% (from seven and eight levels), so both probably understate a fall in levels with Ga. Shallow forms may ionise in a larger cell, and are commonest in films with little Ga. We found no measured thermodynamic level or formation energy of this defect in an amorphous film, so those and their trends with composition are unchecked. r²SCAN and HSE06 make H a shallow donor in crystalline ZnO, In₂O₃ and β-Ga₂O₃, as H or muonium is observed to be, while DD-PBE0 and HISS put its (+1/−1) level 0.3 eV under β-Ga₂O₃'s conduction edge. In dense amorphous InGaZnO₄ each method makes the lowest H⁺ stabler than the lowest H⁻ up to the conduction edge, in all eight cells, and in HSE06 no neutral atom was stable at any of 58 sites, as measured carriers and muons imply. A hydroxyl beside two trapped electrons, which was searched after that check, is stabler than the cell's lowest H⁺ at the edge in one of them in DD-PBE0 and HISS, and in none in r²SCAN or HSE06. With no bar set, H⁻'s filled level there (at the 50 or so sites where it stood out from the valence band) was on average 27% shallower in HSE06 than a measured state that grows with H but may be OH's, and 3 to 6% deeper in HISS and DD-PBE0. Five of hydrogen's harmonic wavenumbers in crystalline ZnO and In₂O₃ were 5.3% from measured ones in r²SCAN (root mean square, with the stretches' anharmonicity taken out), which just misses our bar of 5%. HSE06's gap of amorphous InGaZnO₄ is 21% under measured ones, and DD-PBE0's and HISS's are 8 to 9% over."], "members": [{"member": "cell 1, site 125", "note": "Its trapped form is shallow in r²SCAN.", "r²SCAN": 1.33}, {"member": "cell 1, site 134", "r²SCAN": 1.21}, {"member": "cell 1, site 159", "r²SCAN": 1.43}, {"member": "cell 1, site 177", "r²SCAN": 0.95}, {"member": "cell 2, site 101", "note": "Its trapped form is shallow in r²SCAN.", "r²SCAN": 1.05}, {"member": "cell 2, site 104", "r²SCAN": 1.21}, {"member": "cell 2, site 110", "note": "Its trapped form is shallow in r²SCAN."}, {"member": "cell 2, site 149", "r²SCAN": 1.21}, {"member": "cell 3, site 110", "r²SCAN": 1.44}, {"member": "cell 3, site 124", "note": "Its trapped form is shallow in r²SCAN.", "r²SCAN": 1.3}, {"member": "cell 3, site 146", "note": "Its trapped form is shallow in r²SCAN.", "r²SCAN": 1.01}, {"member": "cell 3, site 81", "r²SCAN": 1.3}, {"member": "cell 4, site 168", "r²SCAN": 1.45}, {"member": "cell 4, site 80", "note": "Its trapped form is shallow in r²SCAN.", "r²SCAN": 0.99}, {"member": "cell 4, site 85", "note": "Its trapped form is shallow in r²SCAN.", "r²SCAN": 1.14}, {"member": "cell 4, site 86", "r²SCAN": 0.8}, {"member": "cell 5, site 123", "r²SCAN": 1.51}, {"member": "cell 5, site 131", "r²SCAN": 1.35}, {"member": "cell 5, site 160", "note": "Its trapped form is shallow in r²SCAN.", "r²SCAN": 1.06}, {"member": "cell 5, site 170", "note": "Its trapped form is shallow in r²SCAN.", "r²SCAN": 1.18}, {"member": "cell 6, site 115", "note": "Its trapped form is shallow in r²SCAN.", "r²SCAN": 0.83}, {"member": "cell 6, site 120"}, {"member": "cell 6, site 137"}, {"member": "cell 6, site 78", "r²SCAN": 0.98}, {"member": "cell 7, site 137", "r²SCAN": 1.31}, {"member": "cell 7, site 147", "note": "Its trapped form is shallow in r²SCAN.", "r²SCAN": 0.98}, {"member": "cell 7, site 161", "r²SCAN": 1.08}, {"member": "cell 7, site 164"}, {"member": "cell 8, site 142"}, {"member": "cell 8, site 146", "r²SCAN": 1.2}, {"member": "cell 8, site 176", "note": "Its trapped form is shallow in r²SCAN.", "r²SCAN": 1.23}, {"member": "cell 8, site 99", "r²SCAN": 1.04}]}, {"quantity": "the level (+1/−1) from the conduction edge once each charge has made the most downhill of its lowest few hops, if any, in eV", "methods_and_checks": ["Plane-wave PAW DFT, in periodic amorphous cells of about 72 metal atoms that a learned potential quenched and r²SCAN relaxed. r²SCAN found the structures, and the hybrids are single points there. DD-PBE0 has 1/ε∞ of exact exchange, and HISS is a double range-separated hybrid. \"HSE06, relaxed\" is no single point, but has each structure converged again in HSE06. At each charge DFT relaxed starting structures about the site, and for a full shell that stayed there a learned potential proposed more. The lowest form at the site was taken, which needn't be the lowest in the cell. Where hops were searched, it then settled, step by step, into any lower minimum that it reaches with its electrons kept, either over less than 0.2 eV or, if that minimum is no hop away, by a way no higher than its lowest hop. Values are for the settled form unless they say otherwise. H was searched throughout one sphere, of radius 3.5 Å about an O, so its forms lie at different places. At +1 it's a hydroxyl. At −1 it was searched as H⁻ on metal, and separately as a hydroxyl beside two electrons that metals trap within 4.2 Å of the H, and a level takes the lower of those in each method unless it says otherwise. That second search mostly began by drawing two metals together as the O between them made way. It had no learned potential, hops or settling, so how fast its form arises is unknown, and charge 0 wasn't started from it. A formation energy has the Fermi level at the conduction edge, counts O from ½O₂ and H from ½H₂ at rest, and has Kumagai and Oba's correction for a charge's images. A level (q/q′) is the Fermi level at which those charges tie. Levels are counted from the same method's conduction edge in the perfect cell, with its atoms at rest, so a negative one is in the gap and a positive one in the band. A site that has no such form, as one that traps nothing, has no value. From each method's conduction edge, 29 levels lay on average 0.57 eV higher in r²SCAN than in the RPA with G₀W₀'s edge, and 0.40 higher in HSE06 (19 and 14% of G₀W₀'s gap). DD-PBE0's and HISS's differed from the RPA's by 2 and 5% of it (root mean squares), though their gaps are 17% wider. In a larger sample r²SCAN's offset from the RPA was about 60% greater in Ga₂O₃ than in In-rich films, and HSE06's 35% (from seven and eight levels), so both probably understate a fall in levels with Ga. Shallow forms may ionise in a larger cell, and are commonest in films with little Ga. We found no measured thermodynamic level or formation energy of this defect in an amorphous film, so those and their trends with composition are unchecked. r²SCAN and HSE06 make H a shallow donor in crystalline ZnO, In₂O₃ and β-Ga₂O₃, as H or muonium is observed to be, while DD-PBE0 and HISS put its (+1/−1) level 0.3 eV under β-Ga₂O₃'s conduction edge. In dense amorphous InGaZnO₄ each method makes the lowest H⁺ stabler than the lowest H⁻ up to the conduction edge, in all eight cells, and in HSE06 no neutral atom was stable at any of 58 sites, as measured carriers and muons imply. A hydroxyl beside two trapped electrons, which was searched after that check, is stabler than the cell's lowest H⁺ at the edge in one of them in DD-PBE0 and HISS, and in none in r²SCAN or HSE06. With no bar set, H⁻'s filled level there (at the 50 or so sites where it stood out from the valence band) was on average 27% shallower in HSE06 than a measured state that grows with H but may be OH's, and 3 to 6% deeper in HISS and DD-PBE0. Five of hydrogen's harmonic wavenumbers in crystalline ZnO and In₂O₃ were 5.3% from measured ones in r²SCAN (root mean square, with the stretches' anharmonicity taken out), which just misses our bar of 5%. HSE06's gap of amorphous InGaZnO₄ is 21% under measured ones, and DD-PBE0's and HISS's are 8 to 9% over."], "members": [{"member": "cell 1, site 125", "note": "Its trapped form is shallow in r²SCAN.", "r²SCAN": 1.33}, {"member": "cell 1, site 134", "r²SCAN": 1.21}, {"member": "cell 1, site 159", "r²SCAN": 1.43}, {"member": "cell 1, site 177", "r²SCAN": 0.95}, {"member": "cell 2, site 101", "note": "Its trapped form is shallow in r²SCAN.", "r²SCAN": 1.05}, {"member": "cell 2, site 104", "r²SCAN": 1.21}, {"member": "cell 2, site 110", "note": "Its trapped form is shallow in r²SCAN."}, {"member": "cell 2, site 149", "r²SCAN": 1.21}, {"member": "cell 3, site 110", "r²SCAN": 1.44}, {"member": "cell 3, site 124", "note": "Its trapped form is shallow in r²SCAN.", "r²SCAN": 1.3}, {"member": "cell 3, site 146", "note": "Its trapped form is shallow in r²SCAN.", "r²SCAN": 1.01}, {"member": "cell 3, site 81", "r²SCAN": 1.3}, {"member": "cell 4, site 168", "r²SCAN": 1.45}, {"member": "cell 4, site 80", "note": "Its trapped form is shallow in r²SCAN.", "r²SCAN": 0.99}, {"member": "cell 4, site 85", "note": "Its trapped form is shallow in r²SCAN.", "r²SCAN": 1.14}, {"member": "cell 4, site 86", "r²SCAN": 0.91}, {"member": "cell 5, site 123", "r²SCAN": 1.51}, {"member": "cell 5, site 131", "r²SCAN": 1.35}, {"member": "cell 5, site 160", "note": "Its trapped form is shallow in r²SCAN.", "r²SCAN": 1.06}, {"member": "cell 5, site 170", "note": "Its trapped form is shallow in r²SCAN.", "r²SCAN": 1.18}, {"member": "cell 6, site 115", "note": "Its trapped form is shallow in r²SCAN.", "r²SCAN": 0.83}, {"member": "cell 6, site 120"}, {"member": "cell 6, site 137"}, {"member": "cell 6, site 78", "r²SCAN": 0.98}, {"member": "cell 7, site 137", "r²SCAN": 1.31}, {"member": "cell 7, site 147", "note": "Its trapped form is shallow in r²SCAN."}, {"member": "cell 7, site 161", "r²SCAN": 1.08}, {"member": "cell 7, site 164"}, {"member": "cell 8, site 142"}, {"member": "cell 8, site 146", "r²SCAN": 1.2}, {"member": "cell 8, site 176", "note": "Its trapped form is shallow in r²SCAN.", "r²SCAN": 1.23}, {"member": "cell 8, site 99", "r²SCAN": 1.04}]}, {"quantity": "the formation energy at charge +1, in eV"}, {"quantity": "the formation energy at charge −1, in eV"}, {"quantity": "the level (+1/−1) from the conduction edge with H⁻ alone at −1, in eV", "methods_and_checks": ["Plane-wave PAW DFT, in periodic amorphous cells of about 72 metal atoms that a learned potential quenched and r²SCAN relaxed. r²SCAN found the structures, and the hybrids are single points there. DD-PBE0 has 1/ε∞ of exact exchange, and HISS is a double range-separated hybrid. \"HSE06, relaxed\" is no single point, but has each structure converged again in HSE06. At each charge DFT relaxed starting structures about the site, and for a full shell that stayed there a learned potential proposed more. The lowest form at the site was taken, which needn't be the lowest in the cell. Where hops were searched, it then settled, step by step, into any lower minimum that it reaches with its electrons kept, either over less than 0.2 eV or, if that minimum is no hop away, by a way no higher than its lowest hop. Values are for the settled form unless they say otherwise. H was searched throughout one sphere, of radius 3.5 Å about an O, so its forms lie at different places. At +1 it's a hydroxyl. At −1 it was searched as H⁻ on metal, and separately as a hydroxyl beside two electrons that metals trap within 4.2 Å of the H, and a level takes the lower of those in each method unless it says otherwise. That second search mostly began by drawing two metals together as the O between them made way. It had no learned potential, hops or settling, so how fast its form arises is unknown, and charge 0 wasn't started from it. A formation energy has the Fermi level at the conduction edge, counts O from ½O₂ and H from ½H₂ at rest, and has Kumagai and Oba's correction for a charge's images. A level (q/q′) is the Fermi level at which those charges tie. Levels are counted from the same method's conduction edge in the perfect cell, with its atoms at rest, so a negative one is in the gap and a positive one in the band. A site that has no such form, as one that traps nothing, has no value. From each method's conduction edge, 29 levels lay on average 0.57 eV higher in r²SCAN than in the RPA with G₀W₀'s edge, and 0.40 higher in HSE06 (19 and 14% of G₀W₀'s gap). DD-PBE0's and HISS's differed from the RPA's by 2 and 5% of it (root mean squares), though their gaps are 17% wider. In a larger sample r²SCAN's offset from the RPA was about 60% greater in Ga₂O₃ than in In-rich films, and HSE06's 35% (from seven and eight levels), so both probably understate a fall in levels with Ga. Shallow forms may ionise in a larger cell, and are commonest in films with little Ga. We found no measured thermodynamic level or formation energy of this defect in an amorphous film, so those and their trends with composition are unchecked. r²SCAN and HSE06 make H a shallow donor in crystalline ZnO, In₂O₃ and β-Ga₂O₃, as H or muonium is observed to be, while DD-PBE0 and HISS put its (+1/−1) level 0.3 eV under β-Ga₂O₃'s conduction edge. In dense amorphous InGaZnO₄ each method makes the lowest H⁺ stabler than the lowest H⁻ up to the conduction edge, in all eight cells, and in HSE06 no neutral atom was stable at any of 58 sites, as measured carriers and muons imply. A hydroxyl beside two trapped electrons, which was searched after that check, is stabler than the cell's lowest H⁺ at the edge in one of them in DD-PBE0 and HISS, and in none in r²SCAN or HSE06. With no bar set, H⁻'s filled level there (at the 50 or so sites where it stood out from the valence band) was on average 27% shallower in HSE06 than a measured state that grows with H but may be OH's, and 3 to 6% deeper in HISS and DD-PBE0. Five of hydrogen's harmonic wavenumbers in crystalline ZnO and In₂O₃ were 5.3% from measured ones in r²SCAN (root mean square, with the stretches' anharmonicity taken out), which just misses our bar of 5%. HSE06's gap of amorphous InGaZnO₄ is 21% under measured ones, and DD-PBE0's and HISS's are 8 to 9% over."], "members": [{"member": "cell 1, site 125", "r²SCAN": 1.6}, {"member": "cell 1, site 134", "r²SCAN": 1.21}, {"member": "cell 1, site 159", "r²SCAN": 1.43}, {"member": "cell 1, site 177", "r²SCAN": 1.2}, {"member": "cell 2, site 101", "r²SCAN": 1.53}, {"member": "cell 2, site 104", "r²SCAN": 1.24}, {"member": "cell 2, site 110", "r²SCAN": 1.11}, {"member": "cell 2, site 149", "r²SCAN": 1.25}, {"member": "cell 3, site 110", "r²SCAN": 1.44}, {"member": "cell 3, site 124", "r²SCAN": 1.53}, {"member": "cell 3, site 146", "r²SCAN": 1.28}, {"member": "cell 3, site 81", "r²SCAN": 1.3}, {"member": "cell 4, site 168", "r²SCAN": 1.45}, {"member": "cell 4, site 80", "r²SCAN": 1.25}, {"member": "cell 4, site 85", "r²SCAN": 1.64}, {"member": "cell 4, site 86", "r²SCAN": 1.39}, {"member": "cell 5, site 123", "r²SCAN": 1.51}, {"member": "cell 5, site 131", "r²SCAN": 1.35}, {"member": "cell 5, site 160", "r²SCAN": 1.21}, {"member": "cell 5, site 170", "r²SCAN": 1.26}, {"member": "cell 6, site 115", "r²SCAN": 0.92}, {"member": "cell 6, site 120"}, {"member": "cell 6, site 137", "r²SCAN": 1.47}, {"member": "cell 6, site 78", "r²SCAN": 0.98}, {"member": "cell 7, site 137", "r²SCAN": 1.56}, {"member": "cell 7, site 147", "r²SCAN": 1.17}, {"member": "cell 7, site 161", "r²SCAN": 1.3}, {"member": "cell 7, site 164", "r²SCAN": 1.21}, {"member": "cell 8, site 142"}, {"member": "cell 8, site 146", "r²SCAN": 1.2}, {"member": "cell 8, site 176", "r²SCAN": 1.54}, {"member": "cell 8, site 99", "r²SCAN": 1.48}]}, {"quantity": "the formation energy at charge −1 with H⁻ alone, in eV"}, {"quantity": "the energy at charge −1 of the hydroxyl beside trapped electrons, over H⁻'s, in eV", "methods_and_checks": ["Plane-wave PAW DFT, in periodic amorphous cells of about 72 metal atoms that a learned potential quenched and r²SCAN relaxed. r²SCAN found the structures, and the hybrids are single points there. DD-PBE0 has 1/ε∞ of exact exchange, and HISS is a double range-separated hybrid. \"HSE06, relaxed\" is no single point, but has each structure converged again in HSE06. At each charge DFT relaxed starting structures about the site, and for a full shell that stayed there a learned potential proposed more. The lowest form at the site was taken, which needn't be the lowest in the cell. Where hops were searched, it then settled, step by step, into any lower minimum that it reaches with its electrons kept, either over less than 0.2 eV or, if that minimum is no hop away, by a way no higher than its lowest hop. Values are for the settled form unless they say otherwise. H was searched throughout one sphere, of radius 3.5 Å about an O, so its forms lie at different places. At +1 it's a hydroxyl. At −1 it was searched as H⁻ on metal, and separately as a hydroxyl beside two electrons that metals trap within 4.2 Å of the H, and a level takes the lower of those in each method unless it says otherwise. That second search mostly began by drawing two metals together as the O between them made way. It had no learned potential, hops or settling, so how fast its form arises is unknown, and charge 0 wasn't started from it. A formation energy has the Fermi level at the conduction edge, counts O from ½O₂ and H from ½H₂ at rest, and has Kumagai and Oba's correction for a charge's images. A level (q/q′) is the Fermi level at which those charges tie. Levels are counted from the same method's conduction edge in the perfect cell, with its atoms at rest, so a negative one is in the gap and a positive one in the band. A site that has no such form, as one that traps nothing, has no value. From each method's conduction edge, 29 levels lay on average 0.57 eV higher in r²SCAN than in the RPA with G₀W₀'s edge, and 0.40 higher in HSE06 (19 and 14% of G₀W₀'s gap). DD-PBE0's and HISS's differed from the RPA's by 2 and 5% of it (root mean squares), though their gaps are 17% wider. In a larger sample r²SCAN's offset from the RPA was about 60% greater in Ga₂O₃ than in In-rich films, and HSE06's 35% (from seven and eight levels), so both probably understate a fall in levels with Ga. Shallow forms may ionise in a larger cell, and are commonest in films with little Ga. We found no measured thermodynamic level or formation energy of this defect in an amorphous film, so those and their trends with composition are unchecked. r²SCAN and HSE06 make H a shallow donor in crystalline ZnO, In₂O₃ and β-Ga₂O₃, as H or muonium is observed to be, while DD-PBE0 and HISS put its (+1/−1) level 0.3 eV under β-Ga₂O₃'s conduction edge. In dense amorphous InGaZnO₄ each method makes the lowest H⁺ stabler than the lowest H⁻ up to the conduction edge, in all eight cells, and in HSE06 no neutral atom was stable at any of 58 sites, as measured carriers and muons imply. A hydroxyl beside two trapped electrons, which was searched after that check, is stabler than the cell's lowest H⁺ at the edge in one of them in DD-PBE0 and HISS, and in none in r²SCAN or HSE06. With no bar set, H⁻'s filled level there (at the 50 or so sites where it stood out from the valence band) was on average 27% shallower in HSE06 than a measured state that grows with H but may be OH's, and 3 to 6% deeper in HISS and DD-PBE0. Five of hydrogen's harmonic wavenumbers in crystalline ZnO and In₂O₃ were 5.3% from measured ones in r²SCAN (root mean square, with the stretches' anharmonicity taken out), which just misses our bar of 5%. HSE06's gap of amorphous InGaZnO₄ is 21% under measured ones, and DD-PBE0's and HISS's are 8 to 9% over."], "members": [{"member": "cell 1, site 125", "note": "Its trapped form is shallow in r²SCAN.", "r²SCAN": -0.56}, {"member": "cell 1, site 134", "r²SCAN": 0.31}, {"member": "cell 1, site 159", "note": "Its trapped form is shallow in r²SCAN.", "r²SCAN": 0.04}, {"member": "cell 1, site 177"}, {"member": "cell 2, site 101", "note": "Its trapped form is shallow in r²SCAN.", "r²SCAN": -0.97}, {"member": "cell 2, site 104", "r²SCAN": -0.05}, {"member": "cell 2, site 110", "note": "Its trapped form is shallow in r²SCAN.", "r²SCAN": -0.31}, {"member": "cell 2, site 149", "r²SCAN": -0.08}, {"member": "cell 3, site 110", "note": "Its trapped form is shallow in r²SCAN.", "r²SCAN": 0.04}, {"member": "cell 3, site 124", "note": "Its trapped form is shallow in r²SCAN."}, {"member": "cell 3, site 146", "note": "Its trapped form is shallow in r²SCAN."}, {"member": "cell 3, site 81", "r²SCAN": 0.1}, {"member": "cell 4, site 168", "note": "Its trapped form is shallow in r²SCAN.", "r²SCAN": 0.41}, {"member": "cell 4, site 80", "note": "Its trapped form is shallow in r²SCAN."}, {"member": "cell 4, site 85", "note": "Its trapped form is shallow in r²SCAN.", "r²SCAN": -0.99}, {"member": "cell 4, site 86", "r²SCAN": -1.18}, {"member": "cell 5, site 123", "note": "Its trapped form is shallow in r²SCAN.", "r²SCAN": 0.68}, {"member": "cell 5, site 131", "r²SCAN": 0.13}, {"member": "cell 5, site 160", "note": "Its trapped form is shallow in r²SCAN.", "r²SCAN": -0.3}, {"member": "cell 5, site 170", "note": "Its trapped form is shallow in r²SCAN.", "r²SCAN": -0.16}, {"member": "cell 6, site 115", "note": "Its trapped form is shallow in r²SCAN.", "r²SCAN": -0.19}, {"member": "cell 6, site 120", "r²SCAN": -0.67}, {"member": "cell 6, site 137", "r²SCAN": -1.37}, {"member": "cell 6, site 78", "r²SCAN": 0.27}, {"member": "cell 7, site 137"}, {"member": "cell 7, site 147", "note": "Its trapped form is shallow in r²SCAN."}, {"member": "cell 7, site 161"}, {"member": "cell 7, site 164", "r²SCAN": -0.72}, {"member": "cell 8, site 142", "note": "Its trapped form is shallow in r²SCAN.", "r²SCAN": 0.14}, {"member": "cell 8, site 146", "note": "Its trapped form is shallow in r²SCAN.", "r²SCAN": 0.01}, {"member": "cell 8, site 176", "note": "Its trapped form is shallow in r²SCAN.", "r²SCAN": -0.62}, {"member": "cell 8, site 99", "r²SCAN": -0.9}]}, {"quantity": "the barrier of the lowest hop found at charge +1 (the proton moves to another O), in eV", "methods_and_checks": ["Plane-wave PAW DFT, in periodic amorphous cells of about 72 metal atoms that a learned potential quenched and r²SCAN relaxed. r²SCAN found the structures, and the hybrids are single points there. DD-PBE0 has 1/ε∞ of exact exchange, and HISS is a double range-separated hybrid. \"HSE06, relaxed\" is no single point, but has each structure converged again in HSE06. At each charge DFT relaxed starting structures about the site, and for a full shell that stayed there a learned potential proposed more. The lowest form at the site was taken, which needn't be the lowest in the cell. Where hops were searched, it then settled, step by step, into any lower minimum that it reaches with its electrons kept, either over less than 0.2 eV or, if that minimum is no hop away, by a way no higher than its lowest hop. Values are for the settled form unless they say otherwise. H was searched throughout one sphere, of radius 3.5 Å about an O, so its forms lie at different places. At +1 it's a hydroxyl. At −1 it was searched as H⁻ on metal, and separately as a hydroxyl beside two electrons that metals trap within 4.2 Å of the H, and a level takes the lower of those in each method unless it says otherwise. That second search mostly began by drawing two metals together as the O between them made way. It had no learned potential, hops or settling, so how fast its form arises is unknown, and charge 0 wasn't started from it. A hop moves an O or H by over 1.5 Å to another site, or changes what an H is bonded to. It keeps any trapped electrons at every minimum and saddle on its way, and in r²SCAN has a barrier back of at least 0.15 eV. Its barrier is r²SCAN's highest saddle over the start, with no zero-point energy or correction for images. Where it has several, those within 0.1 eV of that one were tested too, and some lower ones, as where its prefactor is large. Its rate adds the waiting time over any of them that lengthens the wait by a quarter or more in some method. An untested one may still be the slowest. A rate is along that one way, and counts no time in any minimum but the start. A hop's end may fall further. A single hop may be undone, so these aren't the activation energies of diffusion. A hop is a site's lowest of its sort in r²SCAN, even where the defect would sooner ionise. A site has no value where none of that sort was converged, and may have none where its search suggests a lower one, so those that have one needn't be typical. Nor has it one in a method in which the hop is shallow, with a filled level at its start or a counted saddle over the conduction edge or within 0.3 eV of it. Against the RPA at the same structures, 36 barriers of defects with H were on average 12% lower in r²SCAN, and 7 to 8% in HSE06 and DD-PBE0, while HISS's scattered by 12%. For 24 of bare vacancies, the root mean square difference was 5% in HSE06 and DD-PBE0, 10% in r²SCAN and 14% in HISS. Converged again in cells eight times as large, in r²SCAN at the lower cutoff, 61 barriers moved by 0.10 eV (root mean square; 12% of their mean), and most where the defect rearranges the film widely. Nine more had saddles whose filled level lay over r²SCAN's conduction edge or within 0.3 eV of it, and at least four of those ionised. Even with their electrons kept at the defect, the nine fell by 25% on average (17% in HSE06 at those structures), and two by over 75%. We found no measurement of single hops in a film, or of H⁻'s, so only H⁺'s long-range diffusion was tested. For H⁺ in crystalline In₂O₃, HSE06's diffusivity at 450 °C was 6 times the measured one, within our bar of 30 times, but its activation energy was 44% (0.21 eV) too high, which misses our bar of 25%. In amorphous InGaZnO₄, HSE06's diffusivity (a geometric mean of eight cells) was off from four measured ones by a factor of 12 (from the logarithms' root mean square), within the bar of 30, being about 12 times too low at 100 °C and 19 times too high at 400. Its activation energy was 54% (0.44 eV) over the slope through those four, which misses the bar of 25%, and the other methods' were 46 to 68% over. The search was widened after the first comparison, in which HSE06 had a factor of 14 and 61%. The four are from one study, by way of a later paper's figure, of films rich in H whose ratio we took to be 1:1:1, and don't lie on one line: deuterium's slope up to 200 °C is 0.89 eV, and H's from 300 °C is 1.29. In crystalline ZnO, where we set no bar as measured slopes disagree, HSE06's diffusivity at 300 °C was about 85 times two measured ones, which traps may lower. Models of films' anneals and transistors' drift that were built on like calculations have missed their tests against measurements."], "members": [{"member": "cell 1, site 125", "note": "Its own metals are InGa."}, {"member": "cell 1, site 159", "note": "Its own metals are Ga2.", "r²SCAN": 1.17}, {"member": "cell 1, site 177", "note": "Its own metals are InGa2.", "r²SCAN": 0.44}, {"member": "cell 2, site 101", "note": "Its own metals are In3.", "r²SCAN": 0.35}, {"member": "cell 2, site 104", "note": "Its own metals are InGa2.", "r²SCAN": 0.97}, {"member": "cell 2, site 110", "note": "Its own metals are In3.", "r²SCAN": 0.57}, {"member": "cell 2, site 149", "note": "Its own metals are In3.", "r²SCAN": 0.83}, {"member": "cell 3, site 110", "note": "Its own metals are In2."}, {"member": "cell 3, site 124", "note": "Its own metals are In3.", "r²SCAN": 0.98}, {"member": "cell 3, site 146", "note": "Its own metals are In2Ga."}, {"member": "cell 3, site 81", "note": "Its own metals are In2.", "r²SCAN": 0.56}, {"member": "cell 4, site 168", "note": "Its own metals are InGa2."}, {"member": "cell 4, site 80", "note": "Its own metals are In2Ga."}, {"member": "cell 4, site 85", "note": "Its own metals are In3.", "r²SCAN": 0.28}, {"member": "cell 4, site 86", "note": "Its own metals are InGa.", "r²SCAN": 0.27}, {"member": "cell 5, site 123", "note": "Its own metals are In2Ga.", "r²SCAN": 0.76}, {"member": "cell 5, site 131", "note": "Its own metals are In2.", "r²SCAN": 0.71}, {"member": "cell 5, site 160", "note": "Its own metals are InGa2.", "r²SCAN": 0.81}, {"member": "cell 5, site 170", "note": "Its own metals are InGa.", "r²SCAN": 0.7}, {"member": "cell 6, site 115", "note": "Its own metals are InGa2.", "r²SCAN": 0.47}, {"member": "cell 6, site 120", "note": "Its own metals are In3.", "r²SCAN": 0.82}, {"member": "cell 6, site 137", "note": "Its own metals are In3."}, {"member": "cell 6, site 78", "note": "Its own metals are In2.", "r²SCAN": 0.68}, {"member": "cell 7, site 137", "note": "Its own metals are In2.", "r²SCAN": 0.65}, {"member": "cell 7, site 147", "note": "Its own metals are In2Ga."}, {"member": "cell 7, site 161", "note": "Its own metals are In2."}, {"member": "cell 7, site 164", "note": "Its own metals are In3.", "r²SCAN": 0.23}, {"member": "cell 8, site 142", "note": "Its own metals are In3.", "r²SCAN": 0.41}, {"member": "cell 8, site 146", "note": "Its own metals are In3.", "r²SCAN": 0.36}, {"member": "cell 8, site 176", "note": "Its own metals are In3.", "r²SCAN": 1.24}, {"member": "cell 8, site 99", "note": "Its own metals are In2.", "r²SCAN": 0.7}]}, {"quantity": "the barrier of the lowest hop found at charge −1 (H moves among the metals), in eV", "methods_and_checks": ["Plane-wave PAW DFT, in periodic amorphous cells of about 72 metal atoms that a learned potential quenched and r²SCAN relaxed. r²SCAN found the structures, and the hybrids are single points there. DD-PBE0 has 1/ε∞ of exact exchange, and HISS is a double range-separated hybrid. \"HSE06, relaxed\" is no single point, but has each structure converged again in HSE06. At each charge DFT relaxed starting structures about the site, and for a full shell that stayed there a learned potential proposed more. The lowest form at the site was taken, which needn't be the lowest in the cell. Where hops were searched, it then settled, step by step, into any lower minimum that it reaches with its electrons kept, either over less than 0.2 eV or, if that minimum is no hop away, by a way no higher than its lowest hop. Values are for the settled form unless they say otherwise. H was searched throughout one sphere, of radius 3.5 Å about an O, so its forms lie at different places. At +1 it's a hydroxyl. At −1 it was searched as H⁻ on metal, and separately as a hydroxyl beside two electrons that metals trap within 4.2 Å of the H, and a level takes the lower of those in each method unless it says otherwise. That second search mostly began by drawing two metals together as the O between them made way. It had no learned potential, hops or settling, so how fast its form arises is unknown, and charge 0 wasn't started from it. A hop moves an O or H by over 1.5 Å to another site, or changes what an H is bonded to. It keeps any trapped electrons at every minimum and saddle on its way, and in r²SCAN has a barrier back of at least 0.15 eV. Its barrier is r²SCAN's highest saddle over the start, with no zero-point energy or correction for images. Where it has several, those within 0.1 eV of that one were tested too, and some lower ones, as where its prefactor is large. Its rate adds the waiting time over any of them that lengthens the wait by a quarter or more in some method. An untested one may still be the slowest. A rate is along that one way, and counts no time in any minimum but the start. A hop's end may fall further. A single hop may be undone, so these aren't the activation energies of diffusion. A hop is a site's lowest of its sort in r²SCAN, even where the defect would sooner ionise. A site has no value where none of that sort was converged, and may have none where its search suggests a lower one, so those that have one needn't be typical. Nor has it one in a method in which the hop is shallow, with a filled level at its start or a counted saddle over the conduction edge or within 0.3 eV of it. Against the RPA at the same structures, 36 barriers of defects with H were on average 12% lower in r²SCAN, and 7 to 8% in HSE06 and DD-PBE0, while HISS's scattered by 12%. For 24 of bare vacancies, the root mean square difference was 5% in HSE06 and DD-PBE0, 10% in r²SCAN and 14% in HISS. Converged again in cells eight times as large, in r²SCAN at the lower cutoff, 61 barriers moved by 0.10 eV (root mean square; 12% of their mean), and most where the defect rearranges the film widely. Nine more had saddles whose filled level lay over r²SCAN's conduction edge or within 0.3 eV of it, and at least four of those ionised. Even with their electrons kept at the defect, the nine fell by 25% on average (17% in HSE06 at those structures), and two by over 75%. We found no measurement of single hops in a film, or of H⁻'s, so only H⁺'s long-range diffusion was tested. For H⁺ in crystalline In₂O₃, HSE06's diffusivity at 450 °C was 6 times the measured one, within our bar of 30 times, but its activation energy was 44% (0.21 eV) too high, which misses our bar of 25%. In amorphous InGaZnO₄, HSE06's diffusivity (a geometric mean of eight cells) was off from four measured ones by a factor of 12 (from the logarithms' root mean square), within the bar of 30, being about 12 times too low at 100 °C and 19 times too high at 400. Its activation energy was 54% (0.44 eV) over the slope through those four, which misses the bar of 25%, and the other methods' were 46 to 68% over. The search was widened after the first comparison, in which HSE06 had a factor of 14 and 61%. The four are from one study, by way of a later paper's figure, of films rich in H whose ratio we took to be 1:1:1, and don't lie on one line: deuterium's slope up to 200 °C is 0.89 eV, and H's from 300 °C is 1.29. In crystalline ZnO, where we set no bar as measured slopes disagree, HSE06's diffusivity at 300 °C was about 85 times two measured ones, which traps may lower. Models of films' anneals and transistors' drift that were built on like calculations have missed their tests against measurements."], "members": [{"member": "cell 1, site 125", "note": "Its own metals are InGa."}, {"member": "cell 1, site 134", "note": "Its own metals are In2."}, {"member": "cell 1, site 159", "note": "Its own metals are Ga.", "r²SCAN": 1.0}, {"member": "cell 1, site 177", "note": "Its own metals are In2."}, {"member": "cell 2, site 101", "note": "Its own metals are In3.", "r²SCAN": 0.47}, {"member": "cell 2, site 104", "note": "Its own metals are In. In r²SCAN it would probably ionise first.", "r²SCAN": 0.89}, {"member": "cell 2, site 110", "note": "Its own metals are In2. In r²SCAN it would probably ionise first.", "r²SCAN": 1.69}, {"member": "cell 2, site 149", "note": "Its own metals are In2. In r²SCAN it would probably ionise first.", "r²SCAN": 1.15}, {"member": "cell 3, site 110", "note": "Its own metals are In2. In r²SCAN it would probably ionise first.", "r²SCAN": 0.71}, {"member": "cell 3, site 124", "note": "Its own metals are In2."}, {"member": "cell 3, site 146", "note": "Its own metals are In2.", "r²SCAN": 0.92}, {"member": "cell 3, site 81", "note": "Its own metals are In2.", "r²SCAN": 0.89}, {"member": "cell 4, site 168", "note": "Its own metals are InGa.", "r²SCAN": 0.84}, {"member": "cell 4, site 80", "note": "Its own metals are In2. In r²SCAN it would probably ionise first."}, {"member": "cell 4, site 85", "note": "Its own metals are InGa.", "r²SCAN": 0.33}, {"member": "cell 4, site 86", "note": "Its own metals are InGa. In r²SCAN it would probably ionise first."}, {"member": "cell 5, site 123", "note": "Its own metals are In2.", "r²SCAN": 0.57}, {"member": "cell 5, site 131", "note": "Its own metals are In.", "r²SCAN": 0.59}, {"member": "cell 5, site 160", "note": "Its own metals are In2.", "r²SCAN": 0.31}, {"member": "cell 5, site 170", "note": "Its own metals are InGa."}, {"member": "cell 6, site 115", "note": "Its own metals are InGa.", "r²SCAN": 1.07}, {"member": "cell 6, site 120", "note": "Its own metals are In2.", "r²SCAN": 0.42}, {"member": "cell 6, site 137", "note": "Its own metals are In3."}, {"member": "cell 6, site 78", "note": "Its own metals are Ga. In r²SCAN it would probably ionise first.", "r²SCAN": 1.97}, {"member": "cell 7, site 137", "note": "Its own metals are In. In r²SCAN it would probably ionise first.", "r²SCAN": 0.7}, {"member": "cell 7, site 147", "note": "Its own metals are Ga.", "r²SCAN": 0.76}, {"member": "cell 7, site 161", "note": "Its own metals are In.", "r²SCAN": 0.23}, {"member": "cell 7, site 164", "note": "Its own metals are InGa.", "r²SCAN": 0.88}, {"member": "cell 8, site 142", "note": "Its own metals are In2."}, {"member": "cell 8, site 176", "note": "Its own metals are In3.", "r²SCAN": 0.9}, {"member": "cell 8, site 99", "note": "Its own metals are InGa."}]}, {"quantity": "the barrier of the lowest hop found at charge −1 (from H on metal to a hydroxyl), in eV", "methods_and_checks": ["Plane-wave PAW DFT, in periodic amorphous cells of about 72 metal atoms that a learned potential quenched and r²SCAN relaxed. r²SCAN found the structures, and the hybrids are single points there. DD-PBE0 has 1/ε∞ of exact exchange, and HISS is a double range-separated hybrid. \"HSE06, relaxed\" is no single point, but has each structure converged again in HSE06. At each charge DFT relaxed starting structures about the site, and for a full shell that stayed there a learned potential proposed more. The lowest form at the site was taken, which needn't be the lowest in the cell. Where hops were searched, it then settled, step by step, into any lower minimum that it reaches with its electrons kept, either over less than 0.2 eV or, if that minimum is no hop away, by a way no higher than its lowest hop. Values are for the settled form unless they say otherwise. H was searched throughout one sphere, of radius 3.5 Å about an O, so its forms lie at different places. At +1 it's a hydroxyl. At −1 it was searched as H⁻ on metal, and separately as a hydroxyl beside two electrons that metals trap within 4.2 Å of the H, and a level takes the lower of those in each method unless it says otherwise. That second search mostly began by drawing two metals together as the O between them made way. It had no learned potential, hops or settling, so how fast its form arises is unknown, and charge 0 wasn't started from it. A hop moves an O or H by over 1.5 Å to another site, or changes what an H is bonded to. It keeps any trapped electrons at every minimum and saddle on its way, and in r²SCAN has a barrier back of at least 0.15 eV. Its barrier is r²SCAN's highest saddle over the start, with no zero-point energy or correction for images. Where it has several, those within 0.1 eV of that one were tested too, and some lower ones, as where its prefactor is large. Its rate adds the waiting time over any of them that lengthens the wait by a quarter or more in some method. An untested one may still be the slowest. A rate is along that one way, and counts no time in any minimum but the start. A hop's end may fall further. A single hop may be undone, so these aren't the activation energies of diffusion. A hop is a site's lowest of its sort in r²SCAN, even where the defect would sooner ionise. A site has no value where none of that sort was converged, and may have none where its search suggests a lower one, so those that have one needn't be typical. Nor has it one in a method in which the hop is shallow, with a filled level at its start or a counted saddle over the conduction edge or within 0.3 eV of it. Against the RPA at the same structures, 36 barriers of defects with H were on average 12% lower in r²SCAN, and 7 to 8% in HSE06 and DD-PBE0, while HISS's scattered by 12%. For 24 of bare vacancies, the root mean square difference was 5% in HSE06 and DD-PBE0, 10% in r²SCAN and 14% in HISS. Converged again in cells eight times as large, in r²SCAN at the lower cutoff, 61 barriers moved by 0.10 eV (root mean square; 12% of their mean), and most where the defect rearranges the film widely. Nine more had saddles whose filled level lay over r²SCAN's conduction edge or within 0.3 eV of it, and at least four of those ionised. Even with their electrons kept at the defect, the nine fell by 25% on average (17% in HSE06 at those structures), and two by over 75%. We found no measurement of single hops in a film, or of H⁻'s, so only H⁺'s long-range diffusion was tested. For H⁺ in crystalline In₂O₃, HSE06's diffusivity at 450 °C was 6 times the measured one, within our bar of 30 times, but its activation energy was 44% (0.21 eV) too high, which misses our bar of 25%. In amorphous InGaZnO₄, HSE06's diffusivity (a geometric mean of eight cells) was off from four measured ones by a factor of 12 (from the logarithms' root mean square), within the bar of 30, being about 12 times too low at 100 °C and 19 times too high at 400. Its activation energy was 54% (0.44 eV) over the slope through those four, which misses the bar of 25%, and the other methods' were 46 to 68% over. The search was widened after the first comparison, in which HSE06 had a factor of 14 and 61%. The four are from one study, by way of a later paper's figure, of films rich in H whose ratio we took to be 1:1:1, and don't lie on one line: deuterium's slope up to 200 °C is 0.89 eV, and H's from 300 °C is 1.29. In crystalline ZnO, where we set no bar as measured slopes disagree, HSE06's diffusivity at 300 °C was about 85 times two measured ones, which traps may lower. Models of films' anneals and transistors' drift that were built on like calculations have missed their tests against measurements."], "members": [{"member": "cell 1, site 177", "note": "Its own metals are In2."}, {"member": "cell 3, site 110", "note": "Its own metals are In2. In r²SCAN it would probably ionise first.", "r²SCAN": 0.99}, {"member": "cell 3, site 146", "note": "Its own metals are In2.", "r²SCAN": 1.18}, {"member": "cell 5, site 170", "note": "Its own metals are InGa.", "r²SCAN": 1.68}, {"member": "cell 6, site 115", "note": "Its own metals are InGa."}, {"member": "cell 6, site 78", "note": "Its own metals are Ga. In r²SCAN it would probably ionise first."}, {"member": "cell 7, site 137", "note": "Its own metals are In. In r²SCAN it would probably ionise first."}, {"member": "cell 7, site 161", "note": "Its own metals are In."}, {"member": "cell 7, site 164", "note": "Its own metals are InGa."}, {"member": "cell 8, site 146", "note": "Its own metals are In2. In r²SCAN it would probably ionise first."}, {"member": "cell 8, site 176", "note": "Its own metals are In3."}]}]}